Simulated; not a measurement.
{"formula": "Ag(O2)F", "space_group": "P2_1", "property": "Bader charges", "method": {"name": "r²SCAN+rVV10, with Bader's analysis of the density", "program": "our DFT code", "known_error": "In our tests on over 100 crystals, our DFT code's and VASP's mean charges of an element differed by 0.01 e in the median, and by about 0.3 e at most, in perchlorates, where our DFT code's match a calculation with all the electrons."}, "notes": ["A Bader charge is not an oxidation state: in a salt it's usually smaller, and in an alloy it also counts how the atoms share the space.", "Our own script averages the atoms' charges, and gives any maximum of the density on a bond between two like atoms of a non-metal or metalloid to those atoms.", "The remaining notes are on the crystal's structure and ground state.", "Where the moments lie on non-metals, the gap in r²SCAN+rVV10 can be far narrower than a hybrid functional's.", "r²SCAN+rVV10 can choose the wrong magnetic order, or give one to a crystal that really has none."], "caution": "The crystal's structure or ground state is in some doubt; see the notes after the results.", "structure": {"cell": {"a": 4.028, "b": 5.222, "c": 5.195, "beta": 100.71}, "sites": [["Ag", "2a", 0.2474, 0, 0.3187], ["O", "2a", 0.2262, 0.2333, 0.954], ["O", "2a", 0.4451, 0.1759, 0.8228], ["F", "2a", 0.2158, 0.6883, 0.6033]], "relaxed_in": "r²SCAN+rVV10", "starting_structure": "a calculated one from the Alexandria database"}, "values": {"mean_charges_e": {"Ag": 1.0, "O": -0.14, "F": -0.72}, "mean_basin_volumes_Å3": {"Ag": 16.2, "O": 11.7, "F": 14.0}}, "ground_state": {"method": "r²SCAN+rVV10", "program": "our DFT code", "energy_above_hull_meV_per_atom": 78, "magnetic_order": "antiferromagnetic", "kind_of_order_is_decided_in_this_method": false}, "notes_on_the_results": {"notes": ["The remaining notes are on the crystal's structure and ground state.", "The crystal's relaxation began in space group C222_1 with 8 atoms in the primitive cell, and didn't keep that symmetry.", "Another structure of this formula, one from OQMD in space group P2_1 too but with its atoms arranged differently, lies 10 meV per atom below the crystal.", "The magnetic order is undecided, since a start with parallel spins from this structure ends lower.", "Relaxed from the crystal's structure, a start with parallel spins ends as low or lower, so the magnetic order is in doubt."]}, "run_times": {"this_property": ["Our DFT code, r²SCAN+rVV10 single point with Bader charges (16 atoms, 192 k-points, spin-polarised): 38 s on 16 vCPUs (AMD EPYC)."]}}